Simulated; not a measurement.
{"formula": "Cs6ZnBr8", "space_group": "R-3", "property": "relaxed structure and formation energy", "method": {"name": "r²SCAN+rVV10", "program": "dft"}, "notes": ["A learned potential took the relaxation's first steps, and DFT finished it. No distortion of lower symmetry was looked for, except any that an order of spins or orbitals brings, so the crystal may be unstable against one.", "The hull is built from a list of measured and predicted phases of these elements, in the same method. Most of those were relaxed by a learned potential and then loosely by DFT, which in a few left the potential's cell as it was.", "A label such as Br1 counts that element's sites, in the structure's order.", "The formation energy is relative to bcc Cs, hcp Zn and solid Br₂.", "Our list of phases has no other structure of this formula, so none was compared.", "The gap of a halide in r²SCAN+rVV10 is typically 25 to 35% too narrow, by our tests."], "values": {"formation_energy_eV_per_atom": -1.794, "energy_above_hull_meV_per_atom": 91, "cohesive_energy_eV_per_atom": 3.01, "band_gap_eV": 4.07, "gap_is_direct": false, "least_direct_gap_eV": 4.12, "density_g_per_cm3": 4.16, "volume_Å3_per_atom": 39.96, "magnetic_order": "none", "dimensions_of_bonding": 3, "is_polar": false, "nearest_neighbours_Å": {"Zn–Br": 2.68, "Cs–Br": 3.52}, "neighbours": {"Cs": "7 Br at 3.52 to 3.88 Å", "Zn": "6 Br at 2.68 Å [ZnBr₆ octahedron]", "Br1": "6 Cs (3 at 3.55 and 3 at 3.56 Å)", "Br2": "1 Zn at 2.68 Å and 5 Cs at 3.52 to 3.88 Å"}, "shortest_distances_of_other_pairs_Å": {"Cs–Cs": 3.97}, "lowest_mixture_of_other_formulas": [{"formula": "Cs3ZnBr5", "space_group": "I4/mcm", "share_of_atoms": 0.6, "formation_energy_eV_per_atom": -1.768, "structure_is_from": "the Materials Project"}, {"formula": "CsBr", "space_group": "Pm-3m", "share_of_atoms": 0.4, "formation_energy_eV_per_atom": -2.06, "structure_is_from": "the Materials Project"}], "energy_above_that_mixture_meV_per_atom": 91}, "structure": {"cell": {"a": 10.145, "c": 20.173}, "sites": [["Cs", "18f", 0.0238, 0.4143, 0.9155], ["Zn", "3a", 0, 0, 0], ["Br", "6c", 0, 0, 0.3514], ["Br", "18f", 0.0097, 0.2218, 0.0754]], "relaxed_in": "r²SCAN+rVV10", "before_relaxation": {"source": "a guess, made by putting other elements into a known structure and scaling its cell", "space_group": "R-3", "cell": {"a": 10.432, "c": 20.708}, "sites": [["Cs", "18f", 0.0217, 0.4029, 0.9182], ["Zn", "3a", 0, 0, 0], ["Br", "6c", 0, 0, 0.3451], ["Br", "18f", 0.0113, 0.2303, 0.0784]]}}, "notes_on_the_results": {"notes": ["No moments survive from a start with parallel spins.", "The band gap is indirect, from a point near k = (0, 0.25, 1.1) to Γ. The least direct gap lies at Γ. Here k is in the reciprocal axes of the conventional cell."], "on_the_method": {"known_error": "On compounds with a large volume per atom in our tests, it missed measured formation enthalpies by 0.06 eV per atom and volumes by 1.7% on average. Its competing phases and elements may have used any of our builds. Put on one zero, their energies agreed within 0.13 meV per atom in nine of ten, but about one magnetic run in fifty ended in another state."}}, "run_times": {"relaxation_and_ground_state": ["The learned potential PET-MAD, first guess at the structure, which DFT may not use (15 atoms): 14 s on 4 vCPUs (Intel Xeon).", "r²SCAN+rVV10 single point (15 atoms, 3×3×3 k-mesh, spin-polarised): 10 s on 16 vCPUs (Intel Xeon).", "r²SCAN+rVV10 relaxation, 2 runs (15 atoms): 5 s (3×3×3 k-mesh, 5 steps) and 18 s (81 k-points, 2 steps) on 16 vCPUs.", "r²SCAN+rVV10 single point with band energies, 2 runs (15 atoms, 3×3×3 k-mesh): 9 s (bands at 10 k-points) and 11 s (bands at 29 k-points) on 16 vCPUs (Intel Xeon).", "Together these used 15 vCPU-minutes."]}}